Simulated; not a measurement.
{"material": "amorphous In₇₀Sn₃₀ oxide", "nominal_atomic_percent": {"In": 26.42, "O": 62.26, "Sn": 11.32}, "how_its_cells_were_made": "The learned potential PET-MAD-S 1.6 cooled 6 melts of about 98 atoms (starting temperature 3500 to 3900 K) at 85 to 260 K/ps, with its pressure corrected to DFT's, to 45% of their starting temperature, and then to 300 K in a few ps. VASP, in r²SCAN+rVV10 without spin, then relaxed each glass's atoms and volume at 0 K. Springs kept the hot anions from pairing. So fast a quench leaves more disorder than a real glass has, and the composition may really crystallise or unmix.", "cell": "Number 6 of 6. One cell's values scatter about the glass's.", "atoms_in_the_cell": {"In": 26, "O": 61, "Sn": 11}, "structure": {"method": "A learned potential's quench, last relaxed in r²SCAN+rVV10 by our DFT code.", "cubic_cell_side_angstrom": 11.096, "positions_angstrom": {"In": [[8.31, 3.33, 0.77], [0.99, 6.57, 4.26], [6.88, 8.24, 10.43], [10.13, 3.58, 8.68], [5.37, 7.61, 7.49], [2.03, 6.91, 7.27], [7.4, 10.9, 6.31], [1.85, 1.36, 3.32], [5.12, 7.74, 2.03], [10.13, 6.06, 10.78], [2.11, 3.81, 0.17], [8.47, 0.74, 9.14], [8.81, 6.85, 2.37], [2.97, 9.69, 8.54], [10.75, 0.38, 6.3], [4.02, 1.59, 5.42], [5.24, 4.71, 1.07], [0.15, 9.59, 2.73], [5.05, 1.49, 9.76], [10.1, 9.48, 10.83], [5.16, 1.73, 1.99], [3.92, 7.03, 10.1], [10.61, 1.34, 0.85], [4.46, 5.35, 4.72], [1.46, 1.17, 8.85], [6.58, 2.77, 6.95]], "O": [[8.16, 2.88, 8.62], [0.53, 1.77, 4.87], [4.18, 2.9, 0.48], [2.22, 3.12, 9.35], [5.18, 3.26, 8.62], [8.41, 7.1, 5.8], [8.11, 10.0, 10.23], [6.18, 9.24, 6.44], [2.87, 6.69, 5.2], [6.52, 0.83, 8.21], [1.28, 10.65, 7.59], [2.98, 10.98, 4.64], [4.54, 3.77, 6.02], [2.59, 2.29, 6.8], [9.28, 5.45, 9.06], [1.05, 4.37, 4.36], [6.92, 0.63, 2.84], [1.87, 8.41, 3.38], [8.77, 1.23, 5.39], [0.02, 2.11, 7.61], [0.38, 8.41, 0.84], [10.85, 0.27, 10.1], [4.94, 8.79, 3.86], [0.86, 5.87, 2.3], [5.78, 0.58, 0.36], [3.33, 0.41, 9.43], [0.97, 0.21, 1.93], [3.74, 2.22, 3.41], [9.49, 2.55, 2.58], [8.43, 1.34, 0.16], [10.13, 4.26, 6.59], [5.69, 6.68, 0.25], [0.99, 5.73, 10.67], [11.02, 9.99, 4.88], [6.67, 3.25, 2.2], [7.15, 4.81, 7.09], [2.11, 7.87, 9.15], [4.9, 8.71, 9.25], [6.98, 7.09, 3.14], [1.71, 4.81, 7.19], [7.41, 3.69, 4.91], [8.89, 7.61, 0.27], [1.03, 2.93, 1.78], [10.24, 7.86, 3.47], [9.17, 10.67, 7.5], [6.56, 9.11, 1.23], [0.24, 7.32, 6.12], [9.51, 10.43, 1.58], [8.21, 9.52, 4.74], [9.43, 5.06, 1.39], [10.37, 3.18, 10.74], [6.87, 4.32, 10.79], [3.4, 8.66, 6.74], [4.54, 5.73, 2.76], [6.9, 6.92, 8.82], [3.29, 5.5, 0.37], [5.72, 6.65, 5.69], [6.06, 1.33, 5.48], [9.59, 5.33, 3.93], [3.96, 5.94, 8.2], [3.37, 8.16, 0.84]], "Sn": [[6.7, 8.16, 4.81], [3.45, 3.94, 7.83], [8.6, 5.11, 5.67], [3.18, 8.99, 4.77], [7.32, 4.99, 9.02], [0.82, 3.35, 6.08], [7.87, 2.1, 3.85], [1.8, 7.0, 0.97], [7.51, 10.83, 1.1], [9.84, 8.47, 5.38], [10.82, 4.17, 2.78]]}}, "density": {"method": "The volume that VASP's r²SCAN+rVV10 gave after the learned potential's quench.", "known_error": "It was 4% from the measured density (root mean square) in 45 oxide glasses and dense films.", "g_per_cm3": 6.4}, "thermal_conductivity": {"method": "Calculated by the harmonic theory of Allen and Feldman, in r²SCAN+rVV10 without spin, by our plane-wave PAW DFT code. That relaxed the cell's atoms again at its volume, to 0.003 eV/Å, and found its force constants by perturbation theory, at 500 eV and Γ. They were interpolated to 4×4×4 wavevectors, with the long-ranged forces of the Born charges. A mode's diffusivity sums its couplings to the others by the heat flux, and we gave that sum's delta function a Gaussian's standard deviation of 1 meV, which is four spacings of the lower half of the modes. The modes have Bose–Einstein statistics, and the structure is frozen at every temperature. Anharmonicity, the long free paths of sound waves, any electrons' heat and a film's interfaces are left out.", "known_error": "It usually reads low, and it failed its check on films. For about 55 bulk oxide glasses at room temperature, it gave a median 0.8 of the measured value, and 0.65 to 1.1 for eight in ten. About a quarter of those were measured as diffusivities, which we multiplied by our own heat capacities. For 19 oxide and nitride films the median was 0.8 too, but that range was 0.5 to 1.6, and it predicted the changes between one laboratory's films no better than assuming none. In–Zn and In–Ga–Zn oxides read 0.45 to 0.75, and no oxide of Hf or Zr could be checked. Other temperatures are nearly unchecked, and the cold values can be much lower still, as Si₃N₄'s was at 100 K.", "cautions": ["Some of these results are doubtful; see the notes after them."], "at_300_k_w_per_m_k": 0.675, "along_x_y_and_z_at_300_k_w_per_m_k": [0.636, 0.706, 0.682], "by_temperature_w_per_m_k": {"100 K": 0.385, "150 K": 0.501, "200 K": 0.581, "250 K": 0.636, "300 K": 0.675, "400 K": 0.721, "500 K": 0.746, "600 K": 0.761}, "notes_on_the_results": {"cautions": ["In this cell, some interpolated modes away from Γ are imaginary, and are left out."]}}, "dielectric_response": {"method": "Perturbation theory in r²SCAN+rVV10 by our DFT code, on a shifted 2×2×2 mesh, with the ions' part from the harmonic modes at Γ. One soft mode can dominate that part in a cell.", "known_error": "These weren't themselves checked against measurements. In 356 oxide cells both constants were a median 2% above those of a method in VASP, whose static constant erred by about 25% against measured oxides. That one was 1.6 to 1.8 times too high for five of nine films with much La or Zr, and only 0.4 to 0.6 of the four highest measured constants, those of Nb₂O₅, SrTa₂O₆, LaLuO₃ and a bismuth borate.", "electronic_dielectric_constant": 4.27, "static_dielectric_constant": 17.5, "mean_born_charges_e": {"In": 3.21, "O": -2.08, "Sn": 3.96}}, "notes_on_the_results": {"remarks": ["5 of the 6 melts showed Bragg peaks at first, and ended amorphous only when cooled again, faster."]}, "run_times": ["r²SCAN+rVV10 relaxation, perturbation theory with a field and Allen–Feldman sums in our DFT code (98 atoms): 743 s on 16 vCPUs (AMD EPYC)."]}